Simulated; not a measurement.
{"formula": "Tl2Se3", "space_group": "C2/c", "property": "spin–orbit splittings at the band edges", "method": {"name": "r²SCAN with spin–orbit coupling", "program": "dft", "known_error": "In our tests on 11 semiconductors with no atom heavier than tellurium, r²SCAN's split-off energies were typically 5% under the measured ones (in Carrier and Wei, arXiv:cond-mat/0403409), while its gaps are usually too narrow, and its spin splittings have had only one test against measurement (Sakano et al., arXiv:1205.3005)."}, "notes": ["The bands, and so the gap, were made self-consistent with spin–orbit coupling, with no atom moved.", "The crystal has an inversion, which with time reversal keeps every level twofold, so no band's spins are split.", "Coordinates of k are in the reciprocal axes of the conventional cell.", "The remaining notes are on the crystal's structure and ground state.", "Without spin–orbit coupling, a narrow gap in r²SCAN+rVV10 of a compound of Sb, Te, Hg or Tl can be too wide as well as too narrow."], "caution": "The crystal's structure or ground state is in some doubt; see the notes after the results.", "values": {"r²SCAN_gap_without_the_coupling_eV": 0.82, "r²SCAN_gap_with_the_coupling_eV": 0.74, "valence_top_at": "near k = (0.11, 0.45, 0)", "conduction_bottom_at": "near k = (0.3, 0, 0.17)", "valence_spin_splitting_meV": 0, "valence_spin_splitting_coefficient_α_eV_Å": 0, "conduction_spin_splitting_meV": 0, "conduction_spin_splitting_coefficient_α_eV_Å": 0}, "structure": {"cell": {"a": 12.503, "b": 6.338, "c": 7.442, "beta": 110.74}, "sites": [["Tl", "8f", 0.1104, 0.1724, 0.4719], ["Se", "4e", 0, 0.644, 0.25], ["Se", "8f", 0.1869, 0.3373, 0.0648]], "relaxed_in": "r²SCAN+rVV10", "starting_structure": "a calculated one from the Materials Project"}, "ground_state": {"method": "r²SCAN+rVV10", "program": "dft", "energy_above_hull_meV_per_atom": 36, "magnetic_order": "none"}, "notes_on_the_results": {"notes": ["Without the coupling, neither edge is a threefold level that lies clear of the other bands, so no split-off energy is given.", "The remaining notes are on the crystal's structure and ground state.", "Learned potentials relaxed some other structures of this formula and put them higher, and DFT didn't calculate them, so one may still be lower."]}, "run_times": {"this_property": ["r²SCAN single point, 2 runs (10 atoms): 8 s (36 k-points) and 17 s (135 k-points) on 4 vCPUs (AMD EPYC).", "r²SCAN single point with band energies, 2 runs (10 atoms, 96 k-points): 11 s (bands at 50 k-points) and 13 s (bands at 156 k-points) on 16 vCPUs (AMD EPYC).", "r²SCAN single point with band energies (10 atoms, 96 k-points, bands at 25 k-points): 16 s on 4 vCPUs (AMD EPYC).", "r²SCAN+SOC single point with band energies (10 atoms, 60 k-points, with a search for the band edges over many further k-points): 23 s on 16 vCPUs (AMD EPYC).", "Together these used 15 vCPU-minutes."]}}